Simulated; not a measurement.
{"formula": "Cr2TiSe4", "space_group": "Cm", "property": "band gap", "method": {"name": "HSE06, without phonons or spin–orbit coupling", "program": "dft", "known_error": "In our tests HSE06 and r²SCAN disagreed on which magnets are half-metals, as on Co₂MnSi and Co₂FeSi, and we have no test of one spin's gap against measurement."}, "notes": ["HSE06 exaggerates a metal's splitting of the spins, and can make a half-metal of one that really has no such gap, or no moments.", "The calculation keeps the crystal's symmetry, so it could miss a gap that needs orbitals or charges to order, or atoms to pair.", "The remaining notes are on the crystal's structure and ground state.", "Without a U, r²SCAN can turn an insulating sulfide or selenide with moments into a metal, as r²SCAN did GaV₄S₈ in our tests, though most such metals had no gap in HSE06 either.", "r²SCAN can give a metal moments that are too large, or that the real one lacks, and can choose the wrong order."], "structure": {"cell": {"a": 13.448, "b": 3.663, "c": 6.422, "beta": 115.98}, "sites": [["Cr", "2a", 0, 0, 0], ["Cr", "2a", 0.261, 0, 0.2806], ["Ti", "2a", 0.5205, 0, 0.5729], ["Se", "2a", 0.1422, 0, 0.8299], ["Se", "2a", 0.3806, 0, 0.7324], ["Se", "2a", 0.6259, 0, 0.2989], ["Se", "2a", 0.8962, 0, 0.2564]], "relaxed_in": "r²SCAN", "starting_structure": "a calculated one from the Alexandria database"}, "values": {"band_gap_eV": 0.0, "gap_of_one_spin_eV": 1.96}, "ground_state": {"method": "r²SCAN", "program": "dft", "energy_above_hull_meV_per_atom": 17, "band_gap_eV": 0.0, "magnetic_order": "ferromagnetic"}, "notes_on_the_results": {"notes": ["The valence and conduction bands overlap, by at least 0.54 eV.", "It is a half-metal in HSE06: the minority spin has a gap of 1.96 eV, with the Fermi level about 1.3 eV above the gap's lower edge.", "In r²SCAN it is a half-metal too.", "The remaining notes are on the crystal's structure and ground state.", "The crystal lies 17 meV per atom above another structure of this formula, one from the Materials Project in space group C2/m."]}, "run_times": {"this_property": ["HSE06 single point with band energies, 2 runs (7 atoms, 135 k-points, bands at 16 k-points, spin-polarised): 59 to 73 s each on 16 vCPUs (AMD EPYC).", "PBEsol+U single point, 6 runs (7 atoms, 16 k-points, spin-polarised): 7 to 23 s each on 4 vCPUs (Intel Xeon), summing to 1.9 min.", "PBEsol+U search for the lowest filling of the orbitals (7 atoms, 16 k-points, spin-polarised, light settings): 57 s on 4 vCPUs (Intel Xeon).", "Together these used 46 vCPU-minutes."]}}